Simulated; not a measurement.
{"formula": "Mn2O(BO3)", "space_group": "P2_1/c", "property": "infrared spectrum", "method": {"name": "r²SCAN+U (U = 1.7 eV on Mn), from the harmonic vibrations at Γ and the Born charges, with those charges from Berry phases, and with the electronic permittivity in HSE06", "program": "dft", "known_error": "In our tests of r²SCAN on 200 measured infrared and Raman lines of 41 crystals, half of the frequencies were within 1.6% and nine in ten within 7%, soft ones worst, but no intensity was compared with a measurement; none of those tests was on a magnet."}, "notes": ["In our tests HSE06's electronic permittivity was 5% below the measured one in MnO, and 7 to 25% below PBEsol+U's in four oxides.", "By symmetry, the optical modes are 21Ag + 21Bg, seen in Raman spectra alone; and 20Au + 19Bu, seen in infrared spectra alone.", "Only a few kinds of bond are examined in naming a mode's motion, so it may also stretch others.", "The lines are at their harmonic, transverse frequencies. Stability away from Γ wasn't calculated. Intensities are areas, averaged over directions and for a mole of the formula as it's written. A relative one has the largest as 100, and is null where symmetry forbids the line. Brackets give the direction of the field that is absorbed. Only the main shares of the kinetic energy are given.", "The remaining notes are on the crystal's structure and ground state.", "In our tests on oxides, the gap in r²SCAN with a U missed measured ones by 0.5 eV on average, and was about as often too wide as too narrow.", "r²SCAN+U can choose the wrong magnetic order, or give one to a crystal that really has none."], "caution": "Some of these results are doubtful; see the notes after them.", "structure": {"cell": {"a": 3.262, "b": 9.521, "c": 9.802, "beta": 108.5}, "sites": [["Mn", "4e", 0.1038, 0.0975, 0.3256], ["Mn", "4e", 0.28, 0.616, 0.5601], ["B", "4e", 0.44, 0.1713, 0.6354], ["O", "4e", 0.1053, 0.5115, 0.3869], ["O", "4e", 0.3673, 0.2458, 0.5082], ["O", "4e", 0.3549, 0.0322, 0.6287], ["O", "4e", 0.408, 0.7389, 0.7324]], "relaxed_in": "r²SCAN+U (U = 1.7 eV on Mn)", "starting_structure": "a calculated one from the Materials Project"}, "values": {"infrared_active_lines": 39, "strongest_line_cm-1": 1188, "its_intensity_km_per_mol": 1558, "total_intensity_km_per_mol": 5657, "highest_polar_longitudinal_frequency_cm-1": 1406, "lines": [{"frequency_cm-1": 84, "symmetry": "Au (∥ b)", "relative_intensity": 0, "raman_active": false, "kinetic_energy": "Mn 71%, O 28%"}, {"frequency_cm-1": 91, "symmetry": "Au (∥ b)", "relative_intensity": 0, "raman_active": false, "kinetic_energy": "Mn 70%, O 30%"}, {"frequency_cm-1": 104, "symmetry": "Bg", "relative_intensity": null, "raman_active": true, "kinetic_energy": "Mn 77%, O 21%"}, {"frequency_cm-1": 106, "symmetry": "Ag", "relative_intensity": null, "raman_active": true, "kinetic_energy": "Mn 65%, O 34%"}, {"frequency_cm-1": 108, "symmetry": "Bu (⊥ b)", "relative_intensity": 1, "raman_active": false, "kinetic_energy": "Mn 68%, O 32%"}, {"frequency_cm-1": 116, "symmetry": "Ag", "relative_intensity": null, "raman_active": true, "kinetic_energy": "Mn 78%, O 18%"}, {"frequency_cm-1": 121, "symmetry": "Bu (⊥ b)", "relative_intensity": 0, "raman_active": false, "kinetic_energy": "Mn 61%, O 38%"}, {"frequency_cm-1": 123, "symmetry": "Au (∥ b)", "relative_intensity": 0, "raman_active": false, "kinetic_energy": "Mn 88%"}, {"frequency_cm-1": 126, "symmetry": "Ag", "relative_intensity": null, "raman_active": true, "kinetic_energy": "O 47%, Mn 43%"}, {"frequency_cm-1": 145, "symmetry": "Bg", "relative_intensity": null, "raman_active": true, "kinetic_energy": "Mn 68%, O 31%"}, {"frequency_cm-1": 152, "symmetry": "Ag", "relative_intensity": null, "raman_active": true, "kinetic_energy": "Mn 79%, O 17%"}, {"frequency_cm-1": 153, "symmetry": "Bg", "relative_intensity": null, "raman_active": true, "kinetic_energy": "Mn 76%, O 23%"}, {"frequency_cm-1": 163, "symmetry": "Ag", "relative_intensity": null, "raman_active": true, "kinetic_energy": "Mn 65%, O 29%"}, {"frequency_cm-1": 171, "symmetry": "Au (∥ b)", "relative_intensity": 0, "raman_active": false, "kinetic_energy": "O 64%, Mn 29%"}, {"frequency_cm-1": 172, "symmetry": "Bu (⊥ b)", "relative_intensity": 8, "raman_active": false, "kinetic_energy": "O 54%, Mn 39%"}, {"frequency_cm-1": 186, "symmetry": "Bu (⊥ b)", "relative_intensity": 10, "raman_active": false, "kinetic_energy": "O 54%, Mn 42%"}, {"frequency_cm-1": 189, "symmetry": "Bg", "relative_intensity": null, "raman_active": true, "kinetic_energy": "Mn 65%, O 35%"}, {"frequency_cm-1": 203, "symmetry": "Au (∥ b)", "relative_intensity": 0, "raman_active": false, "kinetic_energy": "O 77%, Mn 22%", "motion": "turns BO₃ groups"}, {"frequency_cm-1": 208, "symmetry": "Ag", "relative_intensity": null, "raman_active": true, "kinetic_energy": "O 55%, Mn 38%"}, {"frequency_cm-1": 208, "symmetry": "Bg", "relative_intensity": null, "raman_active": true, "kinetic_energy": "Mn 47%, O 47%"}, {"frequency_cm-1": 212, "symmetry": "Bu (⊥ b)", "relative_intensity": 0, "raman_active": false, "kinetic_energy": "Mn 56%, O 39%"}, {"frequency_cm-1": 214, "symmetry": "Au (∥ b)", "relative_intensity": 3, "raman_active": false, "kinetic_energy": "O 77%", "motion": "shifts BO₃ groups"}, {"frequency_cm-1": 223, "symmetry": "Bg", "relative_intensity": null, "raman_active": true, "kinetic_energy": "O 70%, Mn 23%"}, {"frequency_cm-1": 231, "symmetry": "Au (∥ b)", "relative_intensity": 0, "raman_active": false, "kinetic_energy": "Mn 53%, O 45%"}, {"frequency_cm-1": 233, "symmetry": "Bu (⊥ b)", "relative_intensity": 3, "raman_active": false, "kinetic_energy": "O 73%, Mn 27%", "motion": "turns BO₃ groups"}, {"frequency_cm-1": 244, "symmetry": "Bu (⊥ b)", "relative_intensity": 2, "raman_active": false, "kinetic_energy": "Mn 60%, O 39%"}, {"frequency_cm-1": 248, "symmetry": "Ag", "relative_intensity": null, "raman_active": true, "kinetic_energy": "O 74%, Mn 24%", "motion": "turns BO₃ groups"}, {"frequency_cm-1": 257, "symmetry": "Ag", "relative_intensity": null, "raman_active": true, "kinetic_energy": "O 74%, Mn 21%"}, {"frequency_cm-1": 264, "symmetry": "Au (∥ b)", "relative_intensity": 3, "raman_active": false, "kinetic_energy": "Mn 74%, O 25%"}, {"frequency_cm-1": 265, "symmetry": "Bg", "relative_intensity": null, "raman_active": true, "kinetic_energy": "O 62%, Mn 28%"}, {"frequency_cm-1": 275, "symmetry": "Bg", "relative_intensity": null, "raman_active": true, "kinetic_energy": "O 51%, Mn 46%"}, {"frequency_cm-1": 284, "symmetry": "Bu (⊥ b)", "relative_intensity": 1, "raman_active": false, "kinetic_energy": "O 85%", "motion": "stretches Mn–O"}, {"frequency_cm-1": 289, "symmetry": "Ag", "relative_intensity": null, "raman_active": true, "kinetic_energy": "O 62%, Mn 36%", "motion": "stretches Mn–O"}, {"frequency_cm-1": 295, "symmetry": "Au (∥ b)", "relative_intensity": 12, "raman_active": false, "kinetic_energy": "O 74%, Mn 20%", "motion": "stretches Mn–O"}, {"frequency_cm-1": 299, "symmetry": "Bg", "relative_intensity": null, "raman_active": true, "kinetic_energy": "O 49%, Mn 46%"}, {"frequency_cm-1": 308, "symmetry": "Ag", "relative_intensity": null, "raman_active": true, "kinetic_energy": "O 85%", "motion": "stretches Mn–O"}, {"frequency_cm-1": 316, "symmetry": "Bg", "relative_intensity": null, "raman_active": true, "kinetic_energy": "O 72%, Mn 25%", "motion": "stretches Mn–O"}, {"frequency_cm-1": 335, "symmetry": "Bu (⊥ b)", "relative_intensity": 20, "raman_active": false, "kinetic_energy": "O 65%, Mn 26%", "motion": "stretches Mn–O"}, {"frequency_cm-1": 336, "symmetry": "Au (∥ b)", "relative_intensity": 0, "raman_active": false, "kinetic_energy": "O 77%, Mn 17%", "motion": "stretches Mn–O"}, {"frequency_cm-1": 343, "symmetry": "Ag", "relative_intensity": null, "raman_active": true, "kinetic_energy": "O 64%, Mn 29%", "motion": "stretches Mn–O"}, {"frequency_cm-1": 344, "symmetry": "Au (∥ b)", "relative_intensity": 9, "raman_active": false, "kinetic_energy": "O 71%, Mn 24%", "motion": "stretches Mn–O"}, {"frequency_cm-1": 346, "symmetry": "Bu (⊥ b)", "relative_intensity": 6, "raman_active": false, "kinetic_energy": "O 77%, Mn 21%", "motion": "stretches Mn–O"}, {"frequency_cm-1": 353, "symmetry": "Bg", "relative_intensity": null, "raman_active": true, "kinetic_energy": "O 80%", "motion": "stretches Mn–O"}, {"frequency_cm-1": 359, "symmetry": "Bg", "relative_intensity": null, "raman_active": true, "kinetic_energy": "O 77%, Mn 16%", "motion": "turns BO₃ groups"}, {"frequency_cm-1": 361, "symmetry": "Ag", "relative_intensity": null, "raman_active": true, "kinetic_energy": "O 74%, Mn 22%", "motion": "stretches Mn–O"}, {"frequency_cm-1": 370, "symmetry": "Au (∥ b)", "relative_intensity": 6, "raman_active": false, "kinetic_energy": "O 80%", "motion": "shifts BO₃ groups"}, {"frequency_cm-1": 383, "symmetry": "Bu (⊥ b)", "relative_intensity": 10, "raman_active": false, "kinetic_energy": "O 72%, Mn 18%", "motion": "shifts BO₃ groups"}, {"frequency_cm-1": 417, "symmetry": "Ag", "relative_intensity": null, "raman_active": true, "kinetic_energy": "Mn 57%, O 41%", "motion": "stretches Mn–O"}, {"frequency_cm-1": 429, "symmetry": "Bg", "relative_intensity": null, "raman_active": true, "kinetic_energy": "O 52%, Mn 37%", "motion": "stretches Mn–O"}, {"frequency_cm-1": 456, "symmetry": "Ag", "relative_intensity": null, "raman_active": true, "kinetic_energy": "O 85%", "motion": "stretches Mn–O"}, {"frequency_cm-1": 456, "symmetry": "Bg", "relative_intensity": null, "raman_active": true, "kinetic_energy": "O 84%", "motion": "stretches Mn–O"}, {"frequency_cm-1": 529, "symmetry": "Au (∥ b)", "relative_intensity": 14, "raman_active": false, "kinetic_energy": "O 77%, Mn 22%", "motion": "stretches Mn–O"}, {"frequency_cm-1": 535, "symmetry": "Bu (⊥ b)", "relative_intensity": 20, "raman_active": false, "kinetic_energy": "O 80%, Mn 18%", "motion": "stretches Mn–O"}, {"frequency_cm-1": 557, "symmetry": "Au (∥ b)", "relative_intensity": 8, "raman_active": false, "kinetic_energy": "O 81%", "motion": "stretches Mn–O"}, {"frequency_cm-1": 571, "symmetry": "Ag", "relative_intensity": null, "raman_active": true, "kinetic_energy": "O 92%", "motion": "stretches Mn–O"}, {"frequency_cm-1": 573, "symmetry": "Bg", "relative_intensity": null, "raman_active": true, "kinetic_energy": "O 92%", "motion": "stretches Mn–O"}, {"frequency_cm-1": 586, "symmetry": "Bu (⊥ b)", "relative_intensity": 6, "raman_active": false, "kinetic_energy": "O 74%, Mn 23%", "motion": "stretches Mn–O"}, {"frequency_cm-1": 611, "symmetry": "Au (∥ b)", "relative_intensity": 1, "raman_active": false, "kinetic_energy": "O 86%", "motion": "bends BO₃ groups"}, {"frequency_cm-1": 615, "symmetry": "Bg", "relative_intensity": null, "raman_active": true, "kinetic_energy": "O 87%", "motion": "bends BO₃ groups"}, {"frequency_cm-1": 621, "symmetry": "Bu (⊥ b)", "relative_intensity": 0, "raman_active": false, "kinetic_energy": "O 83%", "motion": "bends BO₃ groups"}, {"frequency_cm-1": 623, "symmetry": "Ag", "relative_intensity": null, "raman_active": true, "kinetic_energy": "O 87%", "motion": "bends BO₃ groups"}, {"frequency_cm-1": 631, "symmetry": "Bu (⊥ b)", "relative_intensity": 0, "raman_active": false, "kinetic_energy": "O 91%", "motion": "bends BO₃ groups"}, {"frequency_cm-1": 635, "symmetry": "Ag", "relative_intensity": null, "raman_active": true, "kinetic_energy": "O 89%", "motion": "bends BO₃ groups"}, {"frequency_cm-1": 645, "symmetry": "Bg", "relative_intensity": null, "raman_active": true, "kinetic_energy": "O 88%", "motion": "bends BO₃ groups"}, {"frequency_cm-1": 649, "symmetry": "Au (∥ b)", "relative_intensity": 2, "raman_active": false, "kinetic_energy": "O 86%", "motion": "bends BO₃ groups"}, {"frequency_cm-1": 701, "symmetry": "Au (∥ b)", "relative_intensity": 0, "raman_active": false, "kinetic_energy": "B 77%, O 23%", "motion": "bends BO₃ groups"}, {"frequency_cm-1": 702, "symmetry": "Bg", "relative_intensity": null, "raman_active": true, "kinetic_energy": "B 76%, O 24%", "motion": "bends BO₃ groups"}, {"frequency_cm-1": 702, "symmetry": "Ag", "relative_intensity": null, "raman_active": true, "kinetic_energy": "B 76%, O 24%", "motion": "bends BO₃ groups"}, {"frequency_cm-1": 702, "symmetry": "Bu (⊥ b)", "relative_intensity": 13, "raman_active": false, "kinetic_energy": "B 76%, O 23%", "motion": "bends BO₃ groups"}, {"frequency_cm-1": 948, "symmetry": "Bg", "relative_intensity": null, "raman_active": true, "kinetic_energy": "O 98%", "motion": "stretches B–O symmetrically"}, {"frequency_cm-1": 948, "symmetry": "Au (∥ b)", "relative_intensity": 2, "raman_active": false, "kinetic_energy": "O 97%", "motion": "stretches B–O symmetrically"}, {"frequency_cm-1": 955, "symmetry": "Bu (⊥ b)", "relative_intensity": 1, "raman_active": false, "kinetic_energy": "O 98%", "motion": "stretches B–O symmetrically"}, {"frequency_cm-1": 958, "symmetry": "Ag", "relative_intensity": null, "raman_active": true, "kinetic_energy": "O 99%", "motion": "stretches B–O symmetrically"}, {"frequency_cm-1": 1186, "symmetry": "Ag", "relative_intensity": null, "raman_active": true, "kinetic_energy": "B 76%, O 24%", "motion": "stretches B–O antisymmetrically"}, {"frequency_cm-1": 1188, "symmetry": "Bu (⊥ b)", "relative_intensity": 100, "raman_active": false, "kinetic_energy": "B 76%, O 24%", "motion": "stretches B–O antisymmetrically"}, {"frequency_cm-1": 1245, "symmetry": "Au (∥ b)", "relative_intensity": 0, "raman_active": false, "kinetic_energy": "B 72%, O 27%", "motion": "stretches B–O antisymmetrically"}, {"frequency_cm-1": 1270, "symmetry": "Bg", "relative_intensity": null, "raman_active": true, "kinetic_energy": "B 72%, O 28%", "motion": "stretches B–O antisymmetrically"}, {"frequency_cm-1": 1306, "symmetry": "Au (∥ b)", "relative_intensity": 95, "raman_active": false, "kinetic_energy": "B 72%, O 28%", "motion": "stretches B–O antisymmetrically"}, {"frequency_cm-1": 1331, "symmetry": "Ag", "relative_intensity": null, "raman_active": true, "kinetic_energy": "B 73%, O 27%", "motion": "stretches B–O antisymmetrically"}, {"frequency_cm-1": 1355, "symmetry": "Bg", "relative_intensity": null, "raman_active": true, "kinetic_energy": "B 72%, O 28%", "motion": "stretches B–O antisymmetrically"}, {"frequency_cm-1": 1362, "symmetry": "Bu (⊥ b)", "relative_intensity": 5, "raman_active": false, "kinetic_energy": "B 70%, O 30%", "motion": "stretches B–O antisymmetrically"}]}, "ground_state": {"method": "r²SCAN+U", "program": "dft", "energy_above_hull_meV_per_atom": 0, "magnetic_order": "antiferromagnetic"}, "notes_on_the_results": {"notes": ["The second strongest line, at 1306 cm⁻¹, is 95% as strong as the strongest, so a small error could make them change places.", "The Born charges, as means over directions and each element's atoms, are 2.65 for Mn, 2.28 for B and −1.90 for O. A line's dipole needn't follow from the mean Born charges, since their principal values run from 1.98 to 3.52 for Mn, from 0.54 to 3.65 for B and from −3.06 to −1.09 for O."]}, "run_times": {"this_property": ["r²SCAN+U finite-difference Γ-point phonons with their ground state (28 atoms, 90 k-points, spin-polarised): 67 min on 16 vCPUs (AMD EPYC).", "r²SCAN+U single point with Berry-phase polarisation, 43 runs (28 atoms, 192 k-points, spin-polarised): 4.4 to 8.7 min each on 16 vCPUs (AMD EPYC), summing to 4.1 h.", "HSE06 single point (28 atoms, 32 k-points, spin-polarised): 6.5 min on 16 vCPUs (AMD EPYC).", "HSE06 DFPT permittivity and Born charges with their ground state (28 atoms, 32 k-points, spin-polarised): 48 min on 32 vCPUs (AMD EPYC).", "Together these used 111 vCPU-hours."]}}